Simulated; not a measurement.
{"formula": "Sc8PdZn2", "space_group": "C2/m", "property": "magnetic moments under pressure", "method": {"name": "r²SCAN, from cells of slightly less and more volume with the shape and atoms relaxed, at 0 K", "program": "dft", "known_error": "In our tests of r²SCAN on three strongly magnetic metals, the net moment's fall with pressure was within 12% of the measured one in two of them, but three times too small in YFe₂, and in 29 crystals whose d ln m/d ln V was 1 or more, another meta-GGA found no magnetic order in half, and typically differed by a factor of two in the rest."}, "caution": "The crystal's structure or ground state is in some doubt; see the notes after the results.", "values": {"log_moment_slope_with_log_volume": 2.1, "hydrostatic_bulk_modulus_GPa": 69.9}, "structure": {"cell": {"a": 16.216, "b": 4.802, "c": 6.405, "beta": 110.37}, "sites": [["Sc", "4i", 0.0922, 0, 0.4485], ["Sc", "4i", 0.1653, 0, 0.9675], ["Sc", "4i", 0.3034, 0, 0.6975], ["Sc", "4i", 0.476, 0, 0.2207], ["Pd", "2a", 0, 0, 0], ["Zn", "4i", 0.3212, 0, 0.2977]], "relaxed_in": "r²SCAN", "starting_structure": "a calculated one from the Alexandria database"}, "ground_state": {"method": "r²SCAN", "program": "dft", "energy_above_hull_meV_per_atom": 65, "magnetic_order": "ferromagnetic"}, "notes_on_the_results": {"notes": ["With 2% less and more volume (steps of 0.02 in ln V), and the shape and atoms relaxed, in the same magnetic order, the pressure changes by +1.45 and −1.35 GPa, which is a bulk modulus of 69.9 GPa. Each 1% of volume changes a by 0.34%, b by 0.35% and c by 0.25%, and the angles too.", "The integral of the spin density's size, which is 0.15 μB per atom, changes by −4.36% when squeezed and by +4.05% when stretched, so d ln m/d ln V is 2.10. The net moment changes by −0.042 and +0.037 μB per formula unit.", "The remaining notes are on the crystal's structure and ground state.", "DFT often gives a metal weak moments that the real one lacks, so this one's may not be real."]}, "run_times": {"this_property": ["r²SCAN relaxation in a fixed cell, 9 runs (11 atoms, 384 k-points, spin-polarised): from 85 s (2 steps) to 3.4 min (4 steps) on 16 vCPUs (Intel Xeon), summing to 21 min."]}}